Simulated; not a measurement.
{"formula": "CuRhO2", "space_group": "R-3m", "property": "phonon spectrum", "method": {"name": "harmonic phonons by finite displacements in r²SCAN", "program": "The DFT code for the forces and phonopy 4.13 for the interpolation, with our own scripts for the force constants and sums", "known_error": "In our tests of r²SCAN on insulators without moments, the highest optical frequency at Γ, without any longitudinal shift, was typically 1.3% from the measured one (91 crystals) and the entropy at 298 K 1.2% (62), with nine in ten within about 6 and 4%, but one soft polar mode was 30% too low."}, "notes": ["The force constants are from frozen waves at 8 distinct wavevectors, on a superlattice that is at least 12 Å across.", "The LO–TO splitting is from Born charges and ε∞ found by perturbation theory with r²SCAN.", "The optical frequencies at Γ are without the shift of the longitudinal modes.", "The sums over the modes are given whether or not the crystal survives to each temperature, and leave out anharmonicity and thermal expansion.", "An instability between the calculated wavevectors could be missed, as could a weak one to a uniform strain.", "The Debye temperature is that of a Debye spectrum with the same mean frequency, and can lie far from the usual one, which rests on the sound waves.", "The dispersion's lines are in the reciprocal axes of the conventional cell, and run from Γ up to the wave that doubles the primitive cell. A point with * is interpolated, which is least sure for the lowest branches, and can make a real mode imaginary. At ζ = 0 the longitudinal modes have their shift for that direction.", "Wavevectors q are in the reciprocal axes of the conventional cell.", "The remaining notes are on the crystal's structure and ground state.", "r²SCAN puts Cu's and Ag's filled d levels too high, so such a compound's gap is typically 0.8 to 1.5 eV too narrow, and can close."], "values": {"has_imaginary_modes": false, "highest_frequency_cm-1": 720, "optical_frequencies_at_gamma_cm-1": [138, 138, 324, 487, 487, 569, 569, 658, 695], "highest_longitudinal_frequency_at_gamma_cm-1": 720, "frequencies_at_zone_boundary_cm-1": {"q = (0, 0, 3/2)": [43, 43, 117, 117, 195, 241, 507, 507, 548, 548, 681, 700], "q = (0, 1/2, 1)": [56, 106, 197, 229, 266, 348, 479, 493, 508, 541, 610, 700], "q = (1/2, 0, 1/2)": [78, 112, 216, 219, 224, 338, 466, 500, 515, 530, 658, 663]}, "dispersion_cm-1": {"(ζ, 0, 0)": {"ζ = 0": [0, 0, 0, 138, 138, 324, 487, 487, 569, 622, 658, 695], "ζ = 3/8*": [83, 105, 151, 205, 273, 304, 466, 503, 522, 550, 647, 676], "ζ = 3/4": [83, 113, 139, 165, 208, 278, 493, 508, 529, 567, 648, 689], "ζ = 9/8*": [62, 87, 120, 130, 158, 277, 498, 509, 545, 569, 663, 699], "ζ = 3/2": [56, 106, 197, 229, 266, 348, 479, 493, 508, 541, 610, 700]}, "(ζ, ζ, 0)": {"ζ = 0": [0, 0, 0, 138, 138, 324, 487, 487, 569, 622, 658, 695], "ζ = 1/6*": [77, 97, 113, 179, 247, 292, 466, 514, 532, 572, 656, 672], "ζ = 1/4": [88, 89, 168, 238, 267, 312, 437, 519, 523, 550, 647, 665], "ζ = 1/3*": [77, 91, 216, 223, 298, 306, 429, 516, 522, 555, 627, 673], "ζ = 1/2": [56, 106, 197, 229, 266, 348, 479, 493, 508, 541, 610, 700]}, "(0, 0, ζ)": {"ζ = 0": [0, 0, 0, 138, 138, 324, 487, 487, 569, 569, 658, 720], "ζ = 3/8*": [15, 15, 57, 135, 135, 317, 489, 489, 567, 567, 660, 718], "ζ = 3/4*": [28, 28, 113, 128, 128, 296, 495, 495, 560, 560, 667, 712], "ζ = 9/8*": [39, 39, 120, 120, 163, 265, 503, 503, 552, 552, 675, 705], "ζ = 3/2": [43, 43, 117, 117, 195, 241, 507, 507, 548, 548, 681, 700]}}, "density_of_states": {"bin_width_cm-1": 40, "percent_of_modes": [0, 6, 11, 4, 6, 8, 6, 5, 3, 0, 1, 5, 12, 13, 3, 4, 7, 6]}, "mean_frequency_cm-1": 372, "mean_frequency_by_element_cm-1": {"Cu": 165, "Rh": 260, "O": 531}, "debye_temperature_of_the_mean_frequency_K": 713, "widest_gap_cm-1": 80, "branch_groups": [{"branches": 6, "range_cm-1": [0, 348], "kinetic_energy_percent": {"Cu": 47, "Rh": 44}}, {"branches": 6, "range_cm-1": [428, 720], "kinetic_energy_percent": {"O": 91}}], "zero_point_energy_meV_per_atom": 69.1, "vibrational_free_energy_meV_per_atom": {"50 K": 69, "100 K": 67, "200 K": 57, "298 K": 40, "600 K": -46, "1000 K": -216}, "vibrational_entropy_J_per_K_mol_atoms": {"50 K": 1.7, "100 K": 5.6, "200 K": 13.1, "298 K": 19.8, "600 K": 34.5, "1000 K": 46.6}, "isochoric_heat_capacity_J_per_K_mol_atoms": {"50 K": 3.5, "100 K": 7.8, "200 K": 14.5, "298 K": 18.6, "600 K": 23.0, "1000 K": 24.2}, "isochoric_specific_heat_at_298_K_J_per_g_K": 0.374, "mean_on_site_force_constant_N_per_m": {"Cu": 174, "Rh": 504, "O": 281}, "rms_displacement_along_one_axis_at_298_K_Å": {"Cu": 0.107, "Rh": 0.059, "O": 0.072}, "rms_displacement_along_one_axis_at_0_K_Å": {"Cu": 0.049, "Rh": 0.029, "O": 0.049}, "rms_displacement_by_axis_at_298_K_Å": {"Cu": {"c": 0.066, "perpendicular to c": 0.122}, "Rh": {"c": 0.064, "perpendicular to c": 0.056}, "O": {"c": 0.07, "perpendicular to c": 0.073}}}, "structure": {"cell": {"a": 3.085, "c": 17.024}, "sites": [["Cu", "3a", 0, 0, 0], ["Rh", "3b", 0, 0, 0.5], ["O", "6c", 0, 0, 0.1072]], "relaxed_in": "r²SCAN", "starting_structure": "a measured one from the Crystallography Open Database"}, "ground_state": {"method": "r²SCAN", "program": "dft", "energy_above_hull_meV_per_atom": 0, "magnetic_order": "none"}, "notes_on_the_results": {"notes": ["The zone's boundary is listed only where a wave doubles the cell. The softest mode there has 78% of its kinetic energy on Rh and 22% on O, and moves the atoms mostly perpendicular to c."]}, "run_times": {"this_property": ["r²SCAN single point, 19 runs: from 6 s (4 atoms, 512 k-points) to 25 s (8 atoms, 256 k-points) on 4 vCPUs (AMD EPYC), summing to 5.5 min.", "r²SCAN single point, 15 runs (16 atoms, 128 k-points): 13 to 17 s each on 16 vCPUs, summing to 3.9 min.", "r²SCAN DFPT permittivity and Born charges with their ground state (4 atoms, 500 k-points, further k-points of its own for the field's response): 18 s on 4 vCPUs (AMD EPYC).", "phonopy, phonon spectrum and thermal properties from given force constants (4 atoms): 3 s on 4 vCPUs (AMD EPYC).", "phonopy, phonon density of states from given force constants (4 atoms): 2 s on 4 vCPUs (AMD EPYC).", "phonopy, phonon dispersion from given force constants (4 atoms): 1 s on 4 vCPUs (AMD EPYC).", "Together these used 86 vCPU-minutes."]}}